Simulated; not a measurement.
{"formula": "NaUF6", "space_group": "Fm-3m", "property": "band gap", "method": {"name": "HSE06, without phonons or spin–orbit coupling", "program": "dft", "known_error": "We have no test on such magnets, and in our tests on four magnetic dioxides of actinides HSE06 missed the measured gap by 0.3 eV on average."}, "notes": ["Spin–orbit coupling, which is left out, splits a partly filled f shell, and may change this gap markedly.", "The remaining notes are on the crystal's structure and ground state.", "The ground state's moments on uranium are the spins alone, without the orbital moments that spin–orbit coupling brings. The real moments on uranium, and their order, may be quite different, or they may vanish.", "r²SCAN+U can choose the wrong magnetic order, or give one to a crystal that really has none."], "caution": "The crystal's structure or ground state is in some doubt; see the notes after the results.", "structure": {"cell": {"a": 8.715}, "sites": [["Na", "4a", 0, 0, 0], ["U", "4b", 0.5, 0.5, 0.5], ["F", "24e", 0.2614, 0, 0]], "relaxed_in": "r²SCAN+U (U = 1 eV on uranium)", "starting_structure": "a calculated one from the Materials Project"}, "values": {"band_gap_eV": 4.35, "gap_type": "direct", "valence_top_at": "X", "conduction_bottom_at": "X", "least_direct_gap_eV": 4.35, "band_gap_with_spin_orbit_eV": null, "sizes_of_the_largest_moments_within_atomic_spheres_μB": {"U": 0.86}}, "ground_state": {"method": "r²SCAN+U", "program": "dft", "energy_above_hull_meV_per_atom": 0, "band_gap_eV": 3.04, "band_gap_with_spin_orbit_eV": 2.71, "magnetic_order": "ferromagnetic", "kind_of_order_is_decided_in_this_method": false}, "notes_on_the_results": {"notes": ["Both edges belong to the majority spin.", "The valence bands are as high at W, to within 0.01 eV.", "The conduction bands are as low at L, to within 0.01 eV.", "HSE06 with spin–orbit coupling isn't set up here for magnets. The change that the coupling makes in r²SCAN+U would leave a gap of 4.02 eV, but what it does to this partly filled shell there needn't hold in HSE06.", "The remaining notes are on the crystal's structure and ground state.", "The magnetic order is undecided, since the lowest states are too close to rank with confidence."]}, "run_times": {"this_property": ["HSE06 single point with band energies, 2 runs (8 atoms, 3×3×3 k-mesh, bands at 5 k-points, spin-polarised): 19 to 26 s each on 16 vCPUs.", "PBEsol+U single point, 2 runs (8 atoms, 16 k-points, spin-polarised): 2 to 6 s each on 4 vCPUs.", "PBEsol+U search for the lowest filling of the orbitals (8 atoms, 16 k-points, spin-polarised, light settings): 23 s on 4 vCPUs (Intel Xeon 6975P-C).", "Together these used 14 vCPU-minutes."]}}